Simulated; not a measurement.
{"material": "amorphous Zr₀.₆Si₀.₄O₂ on 4H-SiC", "family": "amorphous insulators on GaN and silicon carbide", "design": {"channel": "4H-SiC", "host": "Zr", "guest": "Si", "share": 0.4, "nitrogen": 0}, "what": "one cell of amorphous Zr₀.₆Si₀.₄O₂", "formula": "Zr21O70Si14", "method": "Quenched from the melt with the learned potential PET-MAD, which also gave the vibrations, and relaxed with its cell in r²SCAN (our DFT code). The gap with vibrations is from one snapshot, so its difference from the gap at rest is noisy. A gap is at Γ. It passes over one filled level for every 20 anions, and up to as many empty ones that are spread over fewer than ten atoms. The optical permittivity is from r²SCAN in VASP.", "check_against_measurements": {"summary": "Barriers for holes were compared with 18 photoemission values from three groups, mostly of simple oxides on GaN. A change of insulator within one group's values was 0.63 eV off, against 1.03 eV for predicting no change, but among the metal oxides alone it was hardly better than predicting no change. Barriers for electrons failed the same check (1.6 eV off, no better than no change), and oxynitrides, the interface's own dipole and the other properties are unchecked.", "properties": {"barrier for holes": {"bar": "missed, with an error in a change of 0.63 eV, where 0.5 was allowed and predicting no change gives 1.03", "least_change_taken_as_resolved": "0.65 eV"}}, "failed": {"barrier for electrons": "an error in a change of 1.63 eV, against a bar of 0.50 and 1.60 for predicting no change"}}, "known_limit": "Against 12 measured cases on GaN and SiC, ten of this method's conduction edges were within about 0.8 eV, as often high as low. MgO's was about 3 eV too low, and that of an oxide of Al and Ti 1.5 eV too high. So a change in the barrier for electrons between insulators was no better than predicting none.", "caveats": ["By our own rule, a cell is partly crystallised if its cations' strongest Bragg peak is over half a perfect crystal's. Glassy ones have 0.15 to 0.4 of it, and some lie between.", "The hybrid's gaps of these glasses can miss those of real films by about 2 eV either way. Silica's is 9.9 eV against a measured 8.9 (Afanas'ev and Stesmans, 2000), and MgO's barriers on GaN are 2.3 eV for holes and 0.1 for electrons, against a measured 1.2 and 2.8 (Supardan and colleagues, 2019)."], "quench_ps": 13.8, "partly_crystallised": false, "density_g_cm3": 3.739, "optical_permittivity_zz": 3.292, "gap_ev": {"r2scan": 4.658, "hse06": 5.81, "dielectric_dependent_pbe0": 7.122, "dielectric_dependent_pbe0_with_vibrations": 6.699}, "cations": {"Si": {"anions_around": 4.0, "median_bond_angstrom": 1.621}, "Zr": {"anions_around": 5.857, "median_bond_angstrom": 2.119}}, "largest_force_left_ev_angstrom": 0.037, "structure_from_learned_potential": {"lattice_angstrom": [[11.513, 0.0, 0.0], [0.0, 11.513, 0.0], [0.0, 0.0, 11.513]], "sites_fractional": [["O", 0.551, 0.5058, 0.6151], ["O", 0.5579, 0.9398, 0.8376], ["O", 0.9357, 0.1328, 0.9033], ["O", 0.8573, 0.3198, 0.0092], ["O", 0.7105, 0.4024, 0.3751], ["O", 0.1895, 0.5893, 0.6364], ["Si", 0.3804, 0.2305, 0.7793], ["Zr", 0.9542, 0.6032, 0.1986], ["Zr", 0.8117, 0.2263, 0.615], ["Si", 0.2307, 0.5682, 0.0664], ["Si", 0.6708, 0.5055, 0.2818], ["Si", 0.6383, 0.8514, 0.5019], ["Zr", 0.5726, 0.3986, 0.7606], ["O", 0.7765, 0.5952, 0.3118], ["O", 0.7057, 0.1499, 0.9378], ["O", 0.3336, 0.5728, 0.1704], ["Zr", 0.5324, 0.0735, 0.9428], ["O", 0.6006, 0.9801, 0.0688], ["O", 0.7401, 0.2159, 0.1857], ["Zr", 0.6332, 0.9194, 0.2187], ["O", 0.392, 0.827, 0.0713], ["O", 0.5101, 0.3025, 0.3009], ["Zr", 0.6905, 0.8487, 0.7821], ["Si", 0.9938, 0.1387, 0.4192], ["O", 0.8093, 0.0002, 0.2218], ["O", 0.2956, 0.7754, 0.7763], ["O", 0.9596, 0.7653, 0.2478], ["O", 0.103, 0.2225, 0.396], ["O", 0.9601, 0.1527, 0.1266], ["O", 0.0908, 0.2774, 0.9953], ["Zr", 0.4049, 0.6642, 0.8593], ["Zr", 0.0477, 0.4786, 0.6718], ["O", 0.5615, 0.0744, 0.2891], ["Zr", 0.8662, 0.4953, 0.446], ["O", 0.9521, 0.6122, 0.5546], ["O", 0.3183, 0.9918, 0.2244], ["O", 0.6451, 0.7365, 0.1412], ["O", 0.7155, 0.3459, 0.7056], ["Si", 0.1806, 0.3536, 0.9197], ["O", 0.9789, 0.4835, 0.3294], ["O", 0.2466, 0.4425, 0.0064], ["O", 0.6988, 0.895, 0.6194], ["O", 0.1805, 0.3764, 0.5956], ["Zr", 0.6919, 0.603, 0.018], ["O", 0.2086, 0.1404, 0.6197], ["O", 0.6744, 0.4584, 0.1466], ["O", 0.0028, 0.7567, 0.8988], ["Si", 0.3146, 0.9433, 0.0901], ["O", 0.9495, 0.1398, 0.5496], ["O", 0.2696, 0.8054, 0.4245], ["Si", 0.8104, 0.0808, 0.8658], ["O", 0.0822, 0.7887, 0.6414], ["O", 0.5308, 0.2211, 0.0776], ["Zr", 0.3899, 0.4293, 0.2819], ["O", 0.6189, 0.7089, 0.5182], ["O", 0.4014, 0.313, 0.6656], ["O", 0.9169, 0.3839, 0.5749], ["O", 0.7874, 0.1093, 0.7324], ["O", 0.5078, 0.6349, 0.9987], ["O", 0.5356, 0.5527, 0.2888], ["Si", 0.8532, 0.1349, 0.2114], ["O", 0.1131, 0.4169, 0.8173], ["O", 0.5084, 0.2439, 0.8415], ["O", 0.7985, 0.9431, 0.8813], ["O", 0.7647, 0.6979, 0.8843], ["O", 0.3966, 0.6538, 0.5776], ["Zr", 0.2434, 0.242, 0.487], ["Zr", 0.2484, 0.7659, 0.591], ["Zr", 0.6528, 0.2202, 0.348], ["Zr", 0.1587, 0.8299, 0.8828], ["O", 0.0162, 0.0114, 0.3643], ["O", 0.1919, 0.9131, 0.03], ["Si", 0.9619, 0.2269, 0.005], ["Zr", 0.3725, 0.9427, 0.4014], ["O", 0.4865, 0.8368, 0.2815], ["Si", 0.955, 0.7487, 0.6013], ["O", 0.7156, 0.8742, 0.3842], ["Si", 0.5351, 0.6457, 0.6116], ["O", 0.94, 0.5621, 0.7884], ["O", 0.3504, 0.1265, 0.4012], ["O", 0.3355, 0.415, 0.442], ["Si", 0.9006, 0.6866, 0.8329], ["O", 0.3028, 0.9394, 0.5954], ["O", 0.8539, 0.5863, 0.0651], ["Zr", 0.4131, 0.1603, 0.2038], ["O", 0.2524, 0.6655, 0.9651], ["O", 0.5148, 0.9148, 0.4928], ["O", 0.397, 0.5124, 0.7862], ["O", 0.5534, 0.7044, 0.7421], ["O", 0.6854, 0.1879, 0.5078], ["O", 0.172, 0.9737, 0.7859], ["Zr", 0.8997, 0.8873, 0.3437], ["O", 0.8676, 0.7616, 0.7129], ["O", 0.3751, 0.0611, 0.0337], ["O", 0.3091, 0.2983, 0.2101], ["Zr", 0.6829, 0.3072, 0.0325], ["Zr", 0.3263, 0.479, 0.6155], ["Si", 0.2585, 0.0319, 0.6928], ["O", 0.1083, 0.5847, 0.1276], ["O", 0.8778, 0.1852, 0.3427], ["O", 0.2787, 0.2695, 0.8651], ["O", 0.9072, 0.8255, 0.4992], ["O", 0.6424, 0.4489, 0.9194], ["O", 0.3712, 0.0907, 0.7623], ["Zr", 0.4717, 0.7039, 0.1672]]}, "structure_after_r2scan": {"lattice_angstrom": [[11.471, -0.145, 0.086], [-0.145, 11.387, -0.084], [0.086, -0.084, 11.661]], "sites_fractional": [["O", 0.5577, 0.5042, 0.6201], ["O", 0.558, 0.937, 0.8428], ["O", 0.935, 0.1422, 0.9], ["O", 0.8607, 0.3259, 0.0168], ["O", 0.7057, 0.4076, 0.3729], ["O", 0.1889, 0.5866, 0.6397], ["Si", 0.3806, 0.2275, 0.7798], ["Zr", 0.9548, 0.6018, 0.1957], ["Zr", 0.8075, 0.224, 0.6136], ["Si", 0.233, 0.5651, 0.0648], ["Si", 0.6702, 0.5122, 0.2822], ["Si", 0.6392, 0.8517, 0.5008], ["Zr", 0.5744, 0.4002, 0.7663], ["O", 0.7806, 0.6003, 0.3119], ["O", 0.7062, 0.1543, 0.9381], ["O", 0.3323, 0.5711, 0.1696], ["Zr", 0.533, 0.0736, 0.9477], ["O", 0.6013, 0.9843, 0.072], ["O", 0.7406, 0.2166, 0.1891], ["Zr", 0.6338, 0.9216, 0.2185], ["O", 0.3918, 0.8279, 0.0713], ["O", 0.5063, 0.3048, 0.3025], ["Zr", 0.6916, 0.8525, 0.7779], ["Si", 0.9922, 0.1398, 0.4186], ["O", 0.81, 0.9996, 0.2229], ["O", 0.2954, 0.7727, 0.7775], ["O", 0.9693, 0.7654, 0.2441], ["O", 0.1048, 0.2245, 0.4003], ["O", 0.9583, 0.1523, 0.1232], ["O", 0.0926, 0.2815, 0.9975], ["Zr", 0.4078, 0.6699, 0.8603], ["Zr", 0.0453, 0.4756, 0.6723], ["O", 0.5578, 0.0751, 0.2903], ["Zr", 0.8667, 0.4926, 0.4434], ["O", 0.9544, 0.6083, 0.553], ["O", 0.3163, 0.9898, 0.2267], ["O", 0.646, 0.7405, 0.1423], ["O", 0.7154, 0.3436, 0.7102], ["Si", 0.1804, 0.3548, 0.9152], ["O", 0.9782, 0.4828, 0.3256], ["O", 0.255, 0.4422, 0.9987], ["O", 0.6984, 0.8993, 0.617], ["O", 0.1804, 0.371, 0.6023], ["Zr", 0.6938, 0.6085, 0.0174], ["O", 0.2055, 0.1343, 0.6216], ["O", 0.676, 0.4645, 0.1484], ["O", 0.0011, 0.7551, 0.8924], ["Si", 0.3122, 0.9422, 0.0933], ["O", 0.9434, 0.1357, 0.5465], ["O", 0.2735, 0.7975, 0.4253], ["Si", 0.81, 0.085, 0.8646], ["O", 0.0836, 0.7901, 0.6295], ["O", 0.5329, 0.2226, 0.0822], ["Zr", 0.3867, 0.4307, 0.2878], ["O", 0.6221, 0.7073, 0.5177], ["O", 0.4051, 0.3109, 0.6685], ["O", 0.9142, 0.3808, 0.57], ["O", 0.784, 0.1088, 0.733], ["O", 0.5095, 0.6385, 0.9972], ["O", 0.5346, 0.5569, 0.2894], ["Si", 0.8536, 0.1367, 0.2124], ["O", 0.1099, 0.4195, 0.8189], ["O", 0.5049, 0.2451, 0.8466], ["O", 0.7998, 0.9456, 0.8807], ["O", 0.762, 0.6997, 0.8788], ["O", 0.4001, 0.6483, 0.5784], ["Zr", 0.2444, 0.2373, 0.492], ["Zr", 0.2511, 0.7615, 0.5906], ["Zr", 0.6492, 0.2245, 0.3481], ["Zr", 0.1602, 0.8271, 0.8863], ["O", 0.015, 0.0116, 0.3622], ["O", 0.1895, 0.9112, 0.0338], ["Si", 0.9622, 0.231, 0.0068], ["Zr", 0.3746, 0.9395, 0.4008], ["O", 0.4841, 0.8368, 0.2795], ["Si", 0.9552, 0.7477, 0.5945], ["O", 0.7144, 0.8755, 0.3822], ["Si", 0.5384, 0.6438, 0.6122], ["O", 0.9319, 0.5589, 0.7828], ["O", 0.3493, 0.1243, 0.4032], ["O", 0.3373, 0.4108, 0.4489], ["Si", 0.8971, 0.6865, 0.8258], ["O", 0.3038, 0.9357, 0.5966], ["O", 0.8555, 0.5971, 0.0618], ["Zr", 0.4113, 0.1608, 0.2066], ["O", 0.2546, 0.6662, 0.9678], ["O", 0.5144, 0.9108, 0.4915], ["O", 0.3988, 0.5156, 0.7881], ["O", 0.5552, 0.7076, 0.7397], ["O", 0.6829, 0.1897, 0.5043], ["O", 0.1705, 0.9687, 0.7878], ["Zr", 0.8994, 0.8835, 0.3405], ["O", 0.8687, 0.7615, 0.7075], ["O", 0.3742, 0.0619, 0.0378], ["O", 0.3072, 0.2985, 0.2128], ["Zr", 0.6857, 0.3111, 0.0376], ["Zr", 0.3267, 0.4753, 0.6215], ["Si", 0.2566, 0.0277, 0.6934], ["O", 0.1076, 0.5749, 0.1229], ["O", 0.8816, 0.1892, 0.3412], ["O", 0.2722, 0.2664, 0.8569], ["O", 0.904, 0.8187, 0.4927], ["O", 0.6454, 0.449, 0.9241], ["O", 0.3711, 0.0868, 0.7603], ["Zr", 0.4695, 0.7046, 0.1642]]}, "run_times": ["r²SCAN and HSE06 on the channel's crystal in our DFT code (8 atoms): 8 s on 16 vCPUs (Intel Xeon).", "melt, quench and vibrations of the glass with PET-MAD, 6 runs (105 atoms): 1,181 to 1,304 s each on 4 vCPUs (Intel Xeon).", "r²SCAN relaxation of the glass in our DFT code, 6 runs (105 atoms): 92 to 478 s each on 16 vCPUs (AMD EPYC, Intel Xeon).", "levels of the glass in our DFT code, once with HSE06 and twice with dielectric-dependent PBE0, 6 runs (105 atoms): 206 to 408 s each on 16 vCPUs (AMD EPYC, Intel Xeon).", "melt and quench of the insulator on the channel with PET-MAD, 10 runs (279 atoms): 1,068 to 6,969 s each on 16 vCPUs (AMD EPYC).", "r²SCAN relaxation of the stack in our DFT code, 10 runs (375 atoms): 215 to 533 s each on 16 vCPUs (AMD EPYC, Intel Xeon)."]}